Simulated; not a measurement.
{"series": "ZnO with n Be on cation sites, in a cell of 48 formula units, as a film at +2% strain", "what_changes": "the number n", "about": "These values are gathered from the members' own records, and the series may have further members that aren't given here. A pair of members is compared in the methods that have both. The methods disagree on it if two put it in opposite orders, each by more than any stated margin, and it's otherwise too close to tell if one is within that margin. Signs are counted likewise. A percentage is null where the mean size is within the margin. Agreement between methods doesn't show that they're right.", "quantities": [{"quantity": "the wurtzite phase's gap, in eV", "methods_and_checks": ["DFT, from structures that the learned potential PET-MAD proposed. Each semilocal functional has its own relaxations, and any other method is a single point on those of r²SCAN+rVV10. A film is a bulk cell, strained from its own composition's stress-free wurtzite phase. The gap counts a defect's level. The nearest checks against measurements follow. The HSE06 gap, against AlScN, AlBN, AlYN and ZnMgO films: 12% off on 13 values (mark 10%); the changes are 39% off; 7 of 8 go the right way. This missed our marks."], "members": [{"member": "n = 0 (Zn48O48)", "r²SCAN+rVV10": 1.23, "r²SCAN": 1.27, "PBEsol": 0.74, "LDA": 0.83, "HSE06": 2.57, "G₀W₀@r²SCAN": 3.08}, {"member": "n = 4 (Zn44Be4O48)", "r²SCAN+rVV10": 1.48, "r²SCAN": 1.52, "PBEsol": 0.98, "LDA": 1.08, "HSE06": 2.81}, {"member": "n = 12 (Zn36Be12O48)", "r²SCAN+rVV10": 2.08, "r²SCAN": 2.11, "PBEsol": 1.55, "LDA": 1.68, "HSE06": 3.4}], "agreement": {"margin": 0.03, "all methods": {"on_each_member's_sign": {"agree": 3, "disagree": 0}, "on_each_pair's_order": {"agree": 3, "disagree": 0}}, "r²SCAN against r²SCAN+rVV10": {"on_each_member's_sign": {"agree": 3, "disagree": 0}, "on_each_pair's_order": {"agree": 3, "disagree": 0}, "mean_difference": 0.0367, "mean_absolute_difference_as_percent_of_the_mean_size": 2.3, "mean_absolute_difference_in_changes_between_members_as_percent_of_their_mean_size": 1.2}, "PBEsol against r²SCAN+rVV10": {"on_each_member's_sign": {"agree": 3, "disagree": 0}, "on_each_pair's_order": {"agree": 3, "disagree": 0}, "mean_difference": -0.507, "mean_absolute_difference_as_percent_of_the_mean_size": 31.7, "mean_absolute_difference_in_changes_between_members_as_percent_of_their_mean_size": 4.7}, "LDA against r²SCAN+rVV10": {"on_each_member's_sign": {"agree": 3, "disagree": 0}, "on_each_pair's_order": {"agree": 3, "disagree": 0}, "mean_difference": -0.4, "mean_absolute_difference_as_percent_of_the_mean_size": 25.1, "mean_absolute_difference_in_changes_between_members_as_percent_of_their_mean_size": 0.0}, "HSE06 against r²SCAN+rVV10": {"on_each_member's_sign": {"agree": 3, "disagree": 0}, "on_each_pair's_order": {"agree": 3, "disagree": 0}, "mean_difference": 1.33, "mean_absolute_difference_as_percent_of_the_mean_size": 83.3, "mean_absolute_difference_in_changes_between_members_as_percent_of_their_mean_size": 2.4}}}, {"quantity": "the barrier to uniform reversal by the layered hexagonal structure, in meV per formula unit", "methods_and_checks": ["DFT, from structures that the learned potential PET-MAD proposed. Each semilocal functional has its own relaxations, and any other method is a single point on those of r²SCAN+rVV10. A film is a bulk cell, strained from its own composition's stress-free wurtzite phase. A barrier is its top over the starting state, so it leaves out the larger climb from any lower structure on the way. Barriers have no measured values. The nearest checks against measurements follow, for r²SCAN+rVV10. The steepest slope of a uniform reversal's energy against its polarisation, in stress-free cells, against alloy films' coercive fields: 4.0 times as large on 9 values (mark 50%). This missed our marks. In clamped AlScN it's 6 times. Films switch by nuclei and moving walls. That slope's relative changes, against those of coercive fields: the changes are 39% off; 12 of 14 go the right way. This met our marks."], "members": [{"member": "n = 0 (Zn48O48)", "r²SCAN+rVV10": 150.6, "r²SCAN": 154.7, "PBEsol": 155.8, "LDA": 166.5, "HSE06": 190.6, "RPA@r²SCAN": 172.6}, {"member": "n = 4 (Zn44Be4O48)", "r²SCAN+rVV10": 162.5, "r²SCAN": 162.8, "PBEsol": 165.8, "LDA": 179.3, "HSE06": 188.3}, {"member": "n = 12 (Zn36Be12O48)", "r²SCAN+rVV10": 180.1, "r²SCAN": 175.8, "PBEsol": 181.6, "LDA": 198.2, "HSE06": 187.0}], "agreement": {"margin": 2.0, "all methods": {"on_each_member's_sign": {"agree": 3, "disagree": 0}, "on_each_pair's_order": {"agree": 0, "disagree": 2, "too_close_to_tell": 1}}, "r²SCAN against r²SCAN+rVV10": {"on_each_member's_sign": {"agree": 3, "disagree": 0}, "on_each_pair's_order": {"agree": 3, "disagree": 0}, "mean_difference": 0.0333, "mean_absolute_difference_as_percent_of_the_mean_size": 1.8, "mean_absolute_difference_in_changes_between_members_as_percent_of_their_mean_size": 28.5}, "PBEsol against r²SCAN+rVV10": {"on_each_member's_sign": {"agree": 3, "disagree": 0}, "on_each_pair's_order": {"agree": 3, "disagree": 0}, "mean_difference": 3.33, "mean_absolute_difference_as_percent_of_the_mean_size": 2.0, "mean_absolute_difference_in_changes_between_members_as_percent_of_their_mean_size": 12.5}, "LDA against r²SCAN+rVV10": {"on_each_member's_sign": {"agree": 3, "disagree": 0}, "on_each_pair's_order": {"agree": 3, "disagree": 0}, "mean_difference": 16.9, "mean_absolute_difference_as_percent_of_the_mean_size": 10.3, "mean_absolute_difference_in_changes_between_members_as_percent_of_their_mean_size": 7.5}, "HSE06 against r²SCAN+rVV10": {"on_each_member's_sign": {"agree": 3, "disagree": 0}, "on_each_pair's_order": {"agree": 0, "disagree": 2, "too_close_to_tell": 1}, "mean_difference": 24.2, "mean_absolute_difference_as_percent_of_the_mean_size": 14.7, "mean_absolute_difference_in_changes_between_members_as_percent_of_their_mean_size": 112.2}}}, {"quantity": "the barrier on the lowest free path found, in meV per formula unit", "methods_and_checks": ["DFT, from structures that the learned potential PET-MAD proposed. Each semilocal functional has its own relaxations, and any other method is a single point on those of r²SCAN+rVV10. A film is a bulk cell, strained from its own composition's stress-free wurtzite phase. A barrier is its top over the starting state, so it leaves out the larger climb from any lower structure on the way. On a free path the rows of atoms needn't reverse in step, so its barrier depends on the cell's size. The main method is r²SCAN+rVV10. The other methods have only the saddle that is highest in the main one. Barriers have no measured values. The nearest checks against measurements follow, for r²SCAN+rVV10. The steepest slope of a uniform reversal's energy against its polarisation, in stress-free cells, against alloy films' coercive fields: 4.0 times as large on 9 values (mark 50%). This missed our marks. In clamped AlScN it's 6 times. Films switch by nuclei and moving walls. That slope's relative changes, against those of coercive fields: the changes are 39% off; 12 of 14 go the right way. This met our marks."], "members": [{"member": "n = 0 (Zn48O48)", "r²SCAN+rVV10": 57.9, "r²SCAN": 53.9, "PBEsol": 52.3, "LDA": 58.6, "HSE06": 53.5}, {"member": "n = 4 (Zn44Be4O48)", "r²SCAN+rVV10": 54.2, "r²SCAN": 50.2, "PBEsol": 49.0, "LDA": 55.2, "HSE06": 48.8}, {"member": "n = 12 (Zn36Be12O48)", "r²SCAN+rVV10": 47.6, "r²SCAN": 44.8, "PBEsol": 44.3, "LDA": 49.7, "HSE06": 44.5}], "agreement": {"margin": 2.0, "all methods": {"on_each_member's_sign": {"agree": 3, "disagree": 0}, "on_each_pair's_order": {"agree": 3, "disagree": 0}}, "r²SCAN against r²SCAN+rVV10": {"on_each_member's_sign": {"agree": 3, "disagree": 0}, "on_each_pair's_order": {"agree": 3, "disagree": 0}, "mean_difference": -3.6, "mean_absolute_difference_as_percent_of_the_mean_size": 6.8, "mean_absolute_difference_in_changes_between_members_as_percent_of_their_mean_size": 11.7}, "PBEsol against r²SCAN+rVV10": {"on_each_member's_sign": {"agree": 3, "disagree": 0}, "on_each_pair's_order": {"agree": 3, "disagree": 0}, "mean_difference": -4.7, "mean_absolute_difference_as_percent_of_the_mean_size": 8.8, "mean_absolute_difference_in_changes_between_members_as_percent_of_their_mean_size": 22.3}, "LDA against r²SCAN+rVV10": {"on_each_member's_sign": {"agree": 3, "disagree": 0}, "on_each_pair's_order": {"agree": 3, "disagree": 0}, "mean_difference": 1.27, "mean_absolute_difference_as_percent_of_the_mean_size": 2.4, "mean_absolute_difference_in_changes_between_members_as_percent_of_their_mean_size": 13.6}, "HSE06 against r²SCAN+rVV10": {"on_each_member's_sign": {"agree": 3, "disagree": 0}, "on_each_pair's_order": {"agree": 3, "disagree": 0}, "mean_difference": -4.3, "mean_absolute_difference_as_percent_of_the_mean_size": 8.1, "mean_absolute_difference_in_changes_between_members_as_percent_of_their_mean_size": 22.3}}}, {"quantity": "the polarisation that reverses by the layered hexagonal structure, in μC/cm²", "methods_and_checks": ["DFT, from structures that the learned potential PET-MAD proposed. Each semilocal functional has its own relaxations, and any other method is a single point on those of r²SCAN+rVV10. A film is a bulk cell, strained from its own composition's stress-free wurtzite phase. The nearest checks against measurements follow, for r²SCAN+rVV10. The polarisation, against the remanent one of AlScN, AlBN, AlYN, AlGdN, GaScN and ZnMgO films: 7% off on 15 values (mark 10%); the changes are 37% off; 6 of 6 go the right way. This met our marks."], "members": [{"member": "n = 0 (Zn48O48)", "r²SCAN+rVV10": 76.7, "r²SCAN": 76.2, "PBEsol": 77.3, "LDA": 79.4}, {"member": "n = 4 (Zn44Be4O48)", "r²SCAN+rVV10": 79.3, "r²SCAN": 79.2, "PBEsol": 80.0, "LDA": 82.1}, {"member": "n = 12 (Zn36Be12O48)", "r²SCAN+rVV10": 84.5, "r²SCAN": 84.3, "PBEsol": 85.0, "LDA": 87.2}], "agreement": {"margin": 0.3, "all methods": {"on_each_member's_sign": {"agree": 3, "disagree": 0}, "on_each_pair's_order": {"agree": 3, "disagree": 0}}, "r²SCAN against r²SCAN+rVV10": {"on_each_member's_sign": {"agree": 3, "disagree": 0}, "on_each_pair's_order": {"agree": 3, "disagree": 0}, "mean_difference": -0.267, "mean_absolute_difference_as_percent_of_the_mean_size": 0.3, "mean_absolute_difference_in_changes_between_members_as_percent_of_their_mean_size": 5.1}, "PBEsol against r²SCAN+rVV10": {"on_each_member's_sign": {"agree": 3, "disagree": 0}, "on_each_pair's_order": {"agree": 3, "disagree": 0}, "mean_difference": 0.6, "mean_absolute_difference_as_percent_of_the_mean_size": 0.7, "mean_absolute_difference_in_changes_between_members_as_percent_of_their_mean_size": 2.6}, "LDA against r²SCAN+rVV10": {"on_each_member's_sign": {"agree": 3, "disagree": 0}, "on_each_pair's_order": {"agree": 3, "disagree": 0}, "mean_difference": 2.73, "mean_absolute_difference_as_percent_of_the_mean_size": 3.4, "mean_absolute_difference_in_changes_between_members_as_percent_of_their_mean_size": 1.3}}}]}